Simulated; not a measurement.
{"formula": "Co3AuSb12", "space_group": "R-3", "property": "Mössbauer parameters", "of": {"nucleus": "121Sb"}, "method": {"name": "r²SCAN+rVV10", "program": "dft", "known_error": "In our tests its isomer shifts missed 16 measured ones by 0.5 mm/s on average, and its quadrupole couplings missed 83 measured ones of various elements, three of them Sb's, by 10% in the median."}, "notes": ["The parameters are for atoms at rest. Velocities are for the γ ray of 37.13 keV. The coupling is eQVzz, for the ground level's tabulated quadrupole moment Q of −543 mb (Stone, IAEA, INDC(NDS)-0833, 2021). A site's number counts its element's sites in the structure's order.", "The hyperfine field rests on the calculated magnetic order, leaves out its orbital and dipolar parts, and isn't given as a value. At Sb in Pd₂MnSb it was 15% too large (Phys. Rev. C 13, OSTI 7362589).", "The isomer shift is against InSb, from the density at the nucleus by a straight line that is fitted to the measured shifts of 16 sites. In our tests that line put InSb itself at +0.47 mm/s, and not at zero. How well it ranks similar crystals hasn't been tested.", "Spin–orbit coupling is left out, which can move the gradients at and beside Au and Sb. In our tests it moved some heavy elements' by next to nothing, and Bi's in Bi₂Se₃ by over half.", "The gradients are those of the magnetic state, whose order, uneven filling of the orbitals or slight distortion can give a site a gradient or an asymmetry that the structure's symmetry forbids.", "The remaining notes are on the crystal's structure and ground state.", "r²SCAN puts the magnetic metals Cr, Fe and Co too low in energy beside many of their compounds, so one that has been made can seem unstable, most of all where that element is among its competing phases."], "caution": "The crystal's structure or ground state is in some doubt; see the notes after the results.", "structure": {"cell": {"a": 13.046, "c": 7.914}, "sites": [["Co", "9d", 0.5, 0, 0.5], ["Au", "3b", 0, 0, 0.5], ["Sb", "18f", 0.0073, 0.1833, 0.3224], ["Sb", "18f", 0.0572, 0.7836, 0.115]], "relaxed_in": "r²SCAN+rVV10", "starting_structure": "a calculated one, made by putting other elements into a structure from the Materials Project or the Crystallography Open Database and relaxing it with the learned potential PET-OMat"}, "values": {"sites": {"Sb1": {"isomer_shift_mm_per_s": -1.25, "quadrupole_coupling_mm_per_s": 5.88, "Vzz_1e21_V_per_m2": -13.4, "asymmetry": 0.23, "Vzz_axis": "towards a neighbouring Co", "contact_hyperfine_field_T": null}, "Sb2": {"isomer_shift_mm_per_s": -0.9, "quadrupole_coupling_mm_per_s": 8.13, "Vzz_1e21_V_per_m2": -18.5, "asymmetry": 0.58, "Vzz_axis": "at 24° to its shortest bond (to Co)", "contact_hyperfine_field_T": null}}, "mean_isomer_shift_mm_per_s": -1.07}, "ground_state": {"method": "r²SCAN+rVV10", "program": "dft", "energy_above_hull_meV_per_atom": 49, "magnetic_order": "ferromagnetic", "kind_of_order_is_decided_in_this_method": false}, "notes_on_the_results": {"notes": ["At Sb1 the calculation gives a contact hyperfine field of +15.0 T, counted as positive along the crystal's net spin moment.", "At Sb2 the calculation gives a contact hyperfine field of +20.2 T, counted as positive along the crystal's net spin moment.", "By Löwdin's projections, Sb1's valence shell holds 1.75 s and 3.31 p electrons, of which the p orbital along the axis of Vzz holds 1.16 electrons, and the two across it 1.08 each on average; Sb2's valence shell holds 1.73 s and 3.29 p electrons, of which the p orbital along the axis of Vzz holds 1.21 electrons, and the two across it 1.04 each on average. These counts move charge from anions to cations, so they compare only between sites with like neighbours, and to about 0.03 electron. In our tests an imbalance of under 0.2 electron followed the gradient poorly. In a few test crystals an s electron was worth about −19 mm/s of shift, and a p electron +1.", "The remaining notes are on the crystal's structure and ground state.", "The magnetic order is undecided, since the lowest states are too close to rank with confidence. DFT often gives a metal weak moments that the real one lacks, so this one's may not be real."]}, "run_times": {"this_property": ["r²SCAN+rVV10 single point with electric field gradients, 2 runs (16 atoms, spin-polarised): 76 s (256 k-points) and 80 s (8×8×8 k-mesh) on 16 vCPUs (AMD EPYC).", "r²SCAN+rVV10 single point (16 atoms, 256 k-points, spin-polarised): 82 s on 16 vCPUs (AMD EPYC).", "Together these used 63 vCPU-minutes."]}}